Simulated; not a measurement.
{"formula": "AlSb", "space_group": "F-43m", "property": "the optical frequencies, with the atoms that move in each", "method": {"name": "lattice dynamics at Γ, starting from the crystal as relaxed in SCAN", "program": "VASP 6.6.1", "run_in": "SCAN", "as_run": ["VASP calculated the vibrations at Γ from displacements in SCAN, for the relaxed crystal."], "in_general": "The harmonic frequencies at the zone centre of the primitive cell are calculated in the ground state's own method and magnetic order, for a metal or an insulator. They leave out the longitudinal shift, anharmonicity and the rest of the zone, so they can't show that a crystal is stable. Against 15 or more crystals' measurements, r²SCAN's and HSE06's highest frequency was typically 2 or 3% off, more if soft. Our DFT code gives the force constants, or VASP the forces on displaced atoms, from which our own scripts take them. The scripts impose the crystal's symmetry and the acoustic sum rule, and find the modes."}, "notes": ["VASP calculated the vibrations at Γ from displacements in SCAN, for the relaxed crystal."], "structure": {"cell": {"a": 6.166}, "sites": [["Al", "4a", 0, 0, 0], ["Sb", "4c", 0.25, 0.25, 0.25]], "relaxed_in": "SCAN", "starting_structure": "a measured one from the Crystallography Open Database"}, "values": {"lowest_optical_vibration_at_Γ_in_cm⁻¹": 318, "highest_vibration_at_Γ_without_the_longitudinal_shift_in_cm⁻¹": 318}, "notes_on_the_results": {"notes": ["Optical vibrations at Γ in cm⁻¹: 318 (×3). Its kinetic energy is 82% Al and 18% Sb. In a polar crystal these are the transverse frequencies.", "Each element's frequency in cm⁻¹, if one of its atoms moved in every primitive cell, all in step, with the other atoms held, as a root mean square over sites and directions: Al 287 and Sb 135. The root mean square of all the frequencies at Γ, with the three acoustic ones as zero, is 225 cm⁻¹."]}, "run_times": {"this_calculation": ["VASP, SCAN forces in one displaced cell for Γ phonons, 4 runs (2 atoms, 6×6×6 k-mesh): 28 to 32 s each on 16 vCPUs (AMD EPYC), summing to 2.0 min."]}}